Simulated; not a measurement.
{"formula": "Ca2Ni2Ag", "space_group": "Immm", "property": "optical response and colour of a metal", "method": {"name": "r²SCAN", "program": "dft", "known_error": "In our tests on 21 metals, its reflectance near 633 nm missed the measured one by 4 percentage points in the median, but by 19 to 28 in copper, TiN and AuAl₂, and in an earlier test by 38 in VN."}, "notes": ["The spectrum is that of independent particles, without local fields or spin–orbit coupling. The free electrons' damping isn't calculated, but taken as 0.1 eV. The transitions between bands are smeared by 0.1 eV, and their lifetimes, which would smooth peaks and dips, are left out.", "A reflectance is a flat surface's at normal incidence, and the colour is that of its mirror reflection in daylight. They and ε are means over polarisations. The film is free-standing and has that mean ε, and the sunlight is AM1.5G. The sphere is far smaller than the wavelength, and a value for a range is a mean over photon energy. The dip is the lowest clear local minimum from 390 to 750 nm, and its place is only rough.", "r²SCAN puts the filled d bands of Ag too high, so any transitions from them begin too low, in a true metal by some tenths of an eV.", "The lowest plasmon is taken as the first energy at which ε₁ rises through zero with an ε₂ under 2, or under 5 if that zero is sharp. The strongest peak of energy loss can lie far higher."], "values": {"unscreened_plasma_energy_of_free_electrons_eV": 4.01, "least_unscreened_plasma_energy_over_polarisations_eV": 3.66, "polarisation_of_plasmon_and_onset": "along b", "lowest_plasmon_eV": 7.41, "interband_onset_eV": null, "reflectance_percent": {"450 nm": 51, "550 nm": 53, "633 nm": 51, "650 nm": 51}, "permittivity_at_633_nm": {"ε1": -1.1, "ε2": 15}, "dip_in_reflectance": {"wavelength_nm": 630, "reflectance_percent": 51}, "interband_ε2": {"0.5 eV": 40, "0.75 eV": 29, "1 eV": 25, "1.25 eV": 22, "1.5 eV": 20, "2 eV": 16, "3 eV": 9.6, "5 eV": 2.7}, "plasmonic_quality_−ε1/ε2_at_633_nm": 0.07, "colour_CIELAB": {"L*": 78, "a*": -2, "b*": 0, "C*": 2}, "sunlight_absorbed_by_an_opaque_piece_percent": 43, "daylight_through_a_10_nm_film_percent": 29, "width_of_hyperbolic_range_eV": 0.0, "absorption_of_a_small_sphere_in_water_um2_per_um3": {"400 to 700 nm": 17, "700 to 1350 nm": 6.6}, "mean_interband_ε2_from_800_to_2500_nm": 26}, "structure": {"cell": {"a": 4.328, "b": 5.284, "c": 8.543}, "sites": [["Ca", "4i", 0, 0, 0.2982], ["Ni", "4g", 0, 0.2783, 0], ["Ag", "2b", 0, 0.5, 0.5]], "relaxed_in": "r²SCAN", "starting_structure": "a guess, made by putting other elements into another crystal's structure, and relaxing or resizing it with learned potentials"}, "ground_state": {"method": "r²SCAN", "program": "dft", "energy_above_hull_meV_per_atom": 76, "magnetic_order": "none"}, "notes_on_the_results": {"notes": ["The free electrons' plasma energy is 4.01 eV (3.8 along a, 4.6 along b and 3.7 along c). The plasmon is given for light polarised along b, where the crystal conducts best. With the transitions between bands, the lowest plasmon lies at 7.41 eV, where that polarisation's ε₁ rises through zero and ε₂, with the free electrons' part, is 1.3. By axis, the lowest plasmons are: 6.12 eV (a zero at 0.70 eV is too damped) along a, 7.41 eV along b and none under 8 eV (a zero at 1.01 eV is too damped) along c.", "Up to 8 eV, the mean ε₂ of the transitions between bands has a local peak of 3.1 at 5.9 eV. For light polarised along b, the ε₂ of the transitions between bands is already over 1 at 0.3 eV, the lowest energy that is looked at, so no onset is given. A clear window, in which it stays under 1 just above the plasmon, is looked for only where the plasmon lies under 5 eV.", "At 633 nm, by axis, ε is −4.0 + 15i along a, −3.5 + 19i along b and 4.2 + 12i along c. Depending on the polarisation, it reflects 55% along a, 57% along b and 41% along c, a contrast of 16 points.", "Between 0.5 and 5 eV, a small sphere of it in water absorbs with its most prominent peak at 4.89 eV, where its cross-section for each volume is 145 μm² per μm³ and ε is −2.2 + 2.1i for the polarisation that absorbs most. The sphere's plasmon needs ε₁ near −3.5 and a small ε₂.", "From 1.02 eV to 3.33 eV, ε₁ is negative for one polarisation and positive for another, and that is the widest of several such stretches. But to count as hyperbolic it has to be larger in size than ε₂ in both, and no such range is 0.05 eV wide. Within that stretch it comes nearest at 3.00 eV, where ε is −9.6 + 11i along a, −7.2 + 8.2i along b and 6.5 + 9.7i along c."]}, "run_times": {"this_property": ["r²SCAN single point with independent-particle optics (5 atoms, 600 k-points, 88 bands, k·p interpolation between the k-points): 2.2 min on 4 vCPUs (Intel Xeon)."]}}